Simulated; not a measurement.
{"formula": "Li4CuMn3(PO4)4", "space_group": "Pm", "property": "electric field gradients and quadrupole couplings", "method": {"name": "r²SCAN+U (U = 1.7 eV on Mn)", "program": "dft", "known_error": "In our tests on 74 crystals, none a known magnet or with a U, 83 quadrupole couplings lay typically 10% from the measured ones, but small ones can be far off, and in four salts with nearly degenerate d orbitals Fe's Mössbauer splittings were mostly 1.6 to 3 times too large."}, "notes": ["The gradients are for atoms at rest. Vzz is the tensor's principal value of largest size. A coupling is the size of eQVzz/h, for the isotope's tabulated quadrupole moment Q (Stone, IAEA, INDC(NDS)-0833, 2021). A site's number counts its element's sites in the structure's order.", "The gradients are those of the magnetic state, whose order, uneven filling of the orbitals or slight distortion can give a site a gradient or an asymmetry that the structure's symmetry forbids. Where it makes a site's atoms differ, the largest is given. An NQR line leaves out the hyperfine field of that order, which would split it.", "The remaining notes are on the crystal's structure and ground state.", "r²SCAN binds monovalent Cu in oxides too weakly against divalent Cu and the metal, by about 0.1 eV for each Cu atom in our test against measurement. So it makes Cu₂O unstable against CuO and Cu, though the real one is stable.", "r²SCAN+U can choose the wrong magnetic order, or give one to a crystal that really has none."], "caution": "The crystal's structure or ground state is in some doubt; see the notes after the results.", "values": {"sites": {"Li1": {"Vzz_1e21_V_per_m2": 0.072, "asymmetry": 0.7, "isotope": "7Li", "quadrupole_coupling_size_MHz": 0.07, "highest_NQR_line_MHz": 0.038}, "Li2": {"Vzz_1e21_V_per_m2": -0.053, "asymmetry": 0.38, "isotope": "7Li", "quadrupole_coupling_size_MHz": 0.051, "highest_NQR_line_MHz": 0.026}, "Cu": {"Vzz_1e21_V_per_m2": 19.0, "asymmetry": 0.67, "Vzz_axis": "towards a neighbouring O", "isotope": "63Cu", "quadrupole_coupling_size_MHz": 101, "highest_NQR_line_MHz": 54.4}, "Mn1": {"Vzz_1e21_V_per_m2": 3.89, "asymmetry": 0.19, "isotope": "55Mn", "quadrupole_coupling_size_MHz": 31.0, "highest_NQR_line_MHz": 9.24}, "Mn2": {"Vzz_1e21_V_per_m2": 3.96, "asymmetry": 0.15, "isotope": "55Mn", "quadrupole_coupling_size_MHz": 31.6, "highest_NQR_line_MHz": 9.44}, "Mn3": {"Vzz_1e21_V_per_m2": -3.79, "asymmetry": 0.79, "isotope": "55Mn", "quadrupole_coupling_size_MHz": 30.2, "highest_NQR_line_MHz": 8.28}, "P1": {"Vzz_1e21_V_per_m2": -1.56, "asymmetry": 0.21}, "P2": {"Vzz_1e21_V_per_m2": 0.73, "asymmetry": 0.13}, "P3": {"Vzz_1e21_V_per_m2": -1.56, "asymmetry": 0.46}, "P4": {"Vzz_1e21_V_per_m2": -1.71, "asymmetry": 0.3}, "O1": {"Vzz_1e21_V_per_m2": 8.85, "asymmetry": 0.71, "isotope": "17O", "quadrupole_coupling_size_MHz": 5.48, "highest_NQR_line_MHz": 1.52}, "O2": {"Vzz_1e21_V_per_m2": 8.54, "asymmetry": 0.42, "isotope": "17O", "quadrupole_coupling_size_MHz": 5.29, "highest_NQR_line_MHz": 1.54}, "O3": {"Vzz_1e21_V_per_m2": 8.7, "asymmetry": 0.78, "isotope": "17O", "quadrupole_coupling_size_MHz": 5.38, "highest_NQR_line_MHz": 1.48}, "O4": {"Vzz_1e21_V_per_m2": 8.33, "asymmetry": 0.3, "isotope": "17O", "quadrupole_coupling_size_MHz": 5.15, "highest_NQR_line_MHz": 1.52}, "O5": {"Vzz_1e21_V_per_m2": 8.43, "asymmetry": 0.26, "isotope": "17O", "quadrupole_coupling_size_MHz": 5.22, "highest_NQR_line_MHz": 1.54}, "O6": {"Vzz_1e21_V_per_m2": 8.28, "asymmetry": 0.37, "isotope": "17O", "quadrupole_coupling_size_MHz": 5.12, "highest_NQR_line_MHz": 1.5}, "O7": {"Vzz_1e21_V_per_m2": 8.15, "asymmetry": 0.31, "isotope": "17O", "quadrupole_coupling_size_MHz": 5.04, "highest_NQR_line_MHz": 1.49}, "O8": {"Vzz_1e21_V_per_m2": 8.47, "asymmetry": 0.33, "isotope": "17O", "quadrupole_coupling_size_MHz": 5.24, "highest_NQR_line_MHz": 1.54}, "O9": {"Vzz_1e21_V_per_m2": 8.39, "asymmetry": 0.21, "isotope": "17O", "quadrupole_coupling_size_MHz": 5.19, "highest_NQR_line_MHz": 1.54}, "O10": {"Vzz_1e21_V_per_m2": 8.42, "asymmetry": 0.26, "isotope": "17O", "quadrupole_coupling_size_MHz": 5.21, "highest_NQR_line_MHz": 1.54}, "O11": {"Vzz_1e21_V_per_m2": 8.18, "asymmetry": 0.3, "isotope": "17O", "quadrupole_coupling_size_MHz": 5.07, "highest_NQR_line_MHz": 1.49}, "O12": {"Vzz_1e21_V_per_m2": 8.46, "asymmetry": 0.55, "isotope": "17O", "quadrupole_coupling_size_MHz": 5.24, "highest_NQR_line_MHz": 1.49}}}, "structure": {"cell": {"a": 4.723, "b": 6.11, "c": 10.258, "beta": 91.22}, "sites": [["Li", "2c", 0, 0.2516, 0], ["Li", "2c", 0.487, 0.2532, 0.4874], ["Cu", "1a", 0.9324, 0, 0.2794], ["Mn", "1a", 0.5184, 0, 0.7726], ["Mn", "1b", 0.0257, 0.5, 0.7109], ["Mn", "1b", 0.463, 0.5, 0.2101], ["P", "1a", 0.0704, 0, 0.5771], ["P", "1a", 0.4029, 0, 0.0932], ["P", "1b", 0.591, 0.5, 0.9], ["P", "1b", 0.9075, 0.5, 0.3993], ["O", "1a", 0.1792, 0, 0.4352], ["O", "1a", 0.2935, 0, 0.95], ["O", "1a", 0.7295, 0, 0.1046], ["O", "1a", 0.7485, 0, 0.5825], ["O", "1b", 0.2298, 0.5, 0.4008], ["O", "1b", 0.268, 0.5, 0.8964], ["O", "1b", 0.7185, 0.5, 0.0395], ["O", "1b", 0.7792, 0.5, 0.5365], ["O", "2c", 0.2107, 0.2, 0.6464], ["O", "2c", 0.2705, 0.2035, 0.1572], ["O", "2c", 0.7198, 0.2985, 0.8297], ["O", "2c", 0.7747, 0.2994, 0.327]], "relaxed_in": "r²SCAN+U (U = 1.7 eV on Mn)", "starting_structure": "a calculated one from the Materials Project"}, "ground_state": {"method": "r²SCAN+U", "program": "dft", "energy_above_hull_meV_per_atom": 8, "magnetic_order": "ferrimagnetic", "kind_of_order_is_decided_in_this_method": false}, "notes_on_the_results": {"notes": ["By Löwdin's projections, Cu's d orbitals hold 9.27 electrons, and dxy + dx²−y² − (dxz + dyz)/2 − dz² is +0.58, with z along the axis of Vzz. These counts move charge from anions to cations, so they compare only between sites with like neighbours, and to about 0.03 electron. A positive imbalance makes Vzz more positive, but uneven p orbitals, which aren't counted, often outweigh it.", "The remaining notes are on the crystal's structure and ground state.", "The magnetic order is undecided, since the lowest states are too close to rank with confidence.", "The crystal has moments on Cu, which has no U, and in our tests on such compounds the gap in r²SCAN+U was typically a third of HSE06's."]}, "run_times": {"this_property": ["r²SCAN+U single point with electric field gradients (28 atoms, 128 k-points, spin-polarised): 82 s on 16 vCPUs (Intel Xeon).", "r²SCAN+U single point (28 atoms, 128 k-points, spin-polarised): 1.8 min on 16 vCPUs (Intel Xeon).", "Together these used 51 vCPU-minutes."]}}